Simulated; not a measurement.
{"formula": "SrBiO3", "space_group": "R3", "property": "band gap", "method": {"name": "HSE06, without phonons or spin–orbit coupling, but for the values that name the coupling", "program": "dft", "known_error": "In our tests on 150 semiconductors to which it gave 1 to 4 eV, HSE06 missed the measured gap by 0.3 eV on average, and was up to about 1 eV too narrow in ionic ones."}, "notes": ["The change that spin–orbit coupling makes to the gap is from HSE06 made self-consistent with it.", "Coordinates of k are in the reciprocal axes of the conventional cell."], "structure": {"cell": {"a": 6.001, "c": 15.801}, "sites": [["Sr", "3a", 0, 0, 0], ["Sr", "3a", 0, 0, 0.2686], ["Bi", "3a", 0, 0, 0.4842], ["Bi", "3a", 0, 0, 0.7834], ["O", "9b", 0.0628, 0.388, 0.066], ["O", "9b", 0.068, 0.7305, 0.55]], "relaxed_in": "r²SCAN", "starting_structure": "a calculated one from the Alexandria database"}, "values": {"band_gap_eV": 2.93, "gap_type": "indirect", "valence_top_at": "zone-boundary point k = (0.5, 0, 0.5)", "conduction_bottom_at": "zone-boundary point k = (0, 0.5, 1)", "least_direct_gap_eV": 2.97, "least_direct_gap_at": "zone-boundary point k = (0, 0.5, 1)", "band_gap_with_spin_orbit_eV": 2.91, "least_direct_gap_with_spin_orbit_eV": 2.96}, "ground_state": {"method": "r²SCAN", "program": "dft", "energy_above_hull_meV_per_atom": 39, "band_gap_eV": 2.12, "band_gap_with_spin_orbit_eV": 2.11, "magnetic_order": "none"}, "notes_on_the_results": {"notes": ["The remaining notes are on the crystal's structure and ground state.", "The crystal lies 39 meV per atom above another structure of this formula, a measured one (COD 1008815) in space group P2_1/c."]}, "run_times": {"this_property": ["HSE06 single point with band energies, 2 runs (10 atoms): 15 s (3×3×3 k-mesh, bands at 3 k-points) and 19 s (4×4×4 k-mesh, bands at 1 k-point) on 16 vCPUs (AMD EPYC).", "HSE06+SOC single point with band energies (10 atoms, 3×3×3 k-mesh, bands at 3 k-points): 79 s on 16 vCPUs (AMD EPYC).", "Together these used 30 vCPU-minutes."]}}